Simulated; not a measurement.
{"material": "amorphous SiO₂/largely crystalline HfO₂ with an oxide layer of 75% Sc and 25% Ag", "family": "dipole layers between amorphous silica and largely crystalline hafnia", "design": {"dopant": "Sc", "codopant": "Ag", "share": 25}, "added_cations_1e14_per_cm2": {"Ag": 1.81, "Sc": 5.44}, "method": "Learned potentials made this structure. NEP89 quenched the two films, and PET-MAD relaxed them, and then, with every mass set to 25 u, melted the middle of the stack at 5000 K, held it at 3200 K for 4.5 ps, cooled it to 1400 K in 9 ps and then to 100 K, and relaxed it. r²SCAN at 500 eV (PAW, Γ point, dipole correction) then relaxed it for up to 12 steps, towards 0.12 eV/Å. Atoms tagged 0 stayed where the potentials put them, and those tagged 2 moved as one body. The undoped stacks' and crystalline oxides' values were calculated beforehand in the DFT code, with the same PAW files. A threshold shift is the vacuum step of a blank, which is the same stack with a layer of HfO₂, less this stack's.", "check_against_measurements": "This method missed its check: for six elements, differences between mean shifts were 0.32 V off, where 0.25 was allowed and predicting no change gives 0.44. That supports a large change's direction, and not its size. The other quantities are unchecked. No measured shift was compared for Ag. Measured with Sc alone, in other stacks: −0.05 V for a whole film of its oxide, with fixed charge taken out (Adachi et al., ECS Transactions 11(4), 157, 2007).", "limits": "There is no silicon channel, gate metal or fixed charge, and the layer was put at the interface by hand. The potentials have no explicit long-range electrostatics. PET-MAD's energies favour large dipoles more than r²SCAN's do, so it probably exaggerates differences between layers. The slab's free faces can set its gap. The melt's height is fixed by an assumed volume for each oxide, which the added thickness mostly repeats.", "note": "This is one small glass. Its step scatters from glass to glass by 0.6 to 1.2 V, depending on the layer, so only the mean of many is a prediction. A state's shares are as the DFT code divides it among the atoms, and another division would give other shares.", "zero_of_the_shifts": "The blank only adds HfO₂ to HfO₂, which should shift nothing, yet its vacuum step lies 0.26 ± 0.05 V from that of the stack with no layer, for an unknown cause. So the zero of these shifts is unsure by about that much, and those from the blank were mostly more negative than the measured ones.", "threshold_shift_of_all_cells_V": {"mean": -0.388, "standard_error": 0.074, "cells": 125, "mean_from_the_stack_with_no_layer": -0.122}, "r2SCAN": {"vacuum_step_hafnia_less_silica_eV": -1.599, "slab_gap_eV": 2.48, "highest_filled_state_shares": {"Si": 0.02, "O": 0.39, "Hf": 0.0, "Ag": 0.59, "Sc": 0.0}, "lowest_empty_state_shares": {"Si": 0.0, "O": 0.31, "Hf": 0.3, "Ag": 0.0, "Sc": 0.39}, "threshold_shift_V": -0.318, "largest_force_left_eV_per_angstrom": 0.099, "dopants": {"Ag": {"effective_coordination_number": 3.46, "oxygen_bond_angstrom": 2.241, "share_of_its_oxygens_on_Si": 0.71, "share_of_its_oxygens_on_Hf": 0.29}, "Sc": {"effective_coordination_number": 4.63, "oxygen_bond_angstrom": 2.051, "share_of_its_oxygens_on_Si": 0.64, "share_of_its_oxygens_on_Hf": 0.48}}, "Si_O_Si_bridges": 39, "oxygens_on_one_Si": 18, "O_O_bonds": 0}, "structure_from_the_learned_potentials": {"cell_angstrom": [10.5, 10.5, 28.0], "elements": "Si Si O O Si O Si O O O O O Si O O O Si O O O O Si O O Si O O O O O Si O O O O O O Si O O Si O O O Si O O O O O O Si O Si O O O Si O Si Si O Si Si Si Si Si O Si O Si O O O O Hf O Hf O O Hf O O Hf Hf Hf O Hf Hf O Hf O O O O O O O O Hf Hf O O O Hf Hf O Hf O O O O O Hf O O Hf Hf O O O Hf O O O O O Hf O O O Hf Hf O O O O Hf Hf Hf O O O O O O O Ag O O Sc Sc Sc O Sc O Sc O Ag O Sc O", "tags": "111011001010100101001111001110011000111011100111001000000111101000000110222122221111121121111222212122212212221121122211112111211122212211212121111111111111111111", "positions_angstrom": [[2.038, 6.424, 13.533], [7.291, 4.332, 14.126], [9.666, 7.648, 9.833], [8.092, 8.083, 7.626], [0.292, 3.048, 8.937], [7.114, 6.523, 11.016], [3.524, 4.917, 7.651], [3.116, 3.634, 6.707], [1.363, 9.322, 9.603], [4.098, 6.416, 5.159], [4.053, 10.407, 13.97], [0.769, 2.7, 5.73], [10.401, 9.034, 10.298], [2.774, 8.664, 6.129], [2.64, 6.227, 7.292], [8.33, 4.152, 10.92], [5.498, 5.743, 5.792], [10.23, 2.094, 10.122], [1.29, 6.825, 5.204], [4.812, 10.078, 5.723], [10.462, 9.083, 11.914], [2.719, 3.022, 15.137], [2.491, 7.784, 12.66], [3.768, 8.601, 10.364], [6.309, 0.128, 5.918], [5.06, 5.32, 7.298], [3.21, 2.755, 13.641], [0.874, 4.359, 9.664], [3.558, 4.301, 9.132], [6.863, 2.955, 7.361], [2.055, 2.389, 6.686], [5.163, 2.09, 9.094], [1.404, 5.333, 12.537], [10.346, 6.828, 7.545], [1.585, 2.335, 8.244], [8.13, 5.674, 8.639], [10.238, 9.06, 15.247], [8.969, 1.142, 10.328], [3.064, 0.51, 10.813], [6.619, 6.899, 5.735], [7.348, 1.401, 12.897], [7.646, 1.616, 9.574], [4.079, 3.198, 11.236], [3.594, 10.123, 8.158], [2.75, 7.057, 5.898], [1.004, 6.626, 14.788], [6.039, 4.48, 9.803], [5.162, 7.77, 12.444], [6.418, 1.572, 5.158], [9.166, 7.465, 5.304], [8.624, 1.054, 11.947], [3.431, 10.082, 6.552], [10.021, 4.987, 5.793], [7.791, 7.989, 6.018], [2.642, 0.963, 6.188], [6.151, 4.342, 5.184], [6.517, 0.387, 7.502], [4.816, 3.48, 9.835], [9.352, 10.176, 9.811], [2.93, 9.845, 9.683], [3.731, 7.541, 11.568], [9.66, 3.036, 7.713], [7.47, 5.169, 10.09], [9.029, 7.041, 8.465], [10.364, 6.546, 5.934], [6.956, 3.012, 5.728], [6.589, 1.735, 8.388], [8.534, 3.008, 5.331], [9.867, 3.431, 6.139], [7.171, 2.93, 13.327], [6.668, 6.982, 12.479], [7.341, 9.453, 5.465], [6.088, 7.422, 22.836], [8.481, 9.17, 20.828], [3.281, 0.421, 22.783], [10.182, 4.837, 15.599], [5.76, 2.171, 21.025], [9.898, 0.418, 21.314], [6.088, 0.422, 22.836], [3.231, 9.172, 20.826], [0.734, 7.799, 16.501], [0.828, 2.101, 17.773], [9.743, 4.007, 19.279], [9.31, 2.273, 18.312], [0.638, 0.415, 16.091], [7.232, 9.17, 22.413], [7.679, 0.347, 14.157], [5.659, 3.182, 17.38], [4.646, 7.421, 21.309], [5.807, 9.304, 15.673], [2.589, 2.16, 18.773], [6.487, 4.179, 15.531], [4.852, 6.509, 16.843], [5.76, 5.67, 21.024], [3.23, 2.172, 20.827], [0.839, 0.418, 22.839], [3.23, 5.674, 20.827], [3.62, 6.062, 11.048], [8.529, 3.922, 22.788], [8.938, 9.03, 18.776], [1.984, 5.668, 22.414], [6.088, 3.922, 22.838], [0.509, 9.17, 21.026], [2.244, 0.308, 19.163], [7.233, 5.67, 22.414], [1.984, 2.169, 22.414], [2.307, 9.475, 16.463], [7.233, 2.17, 22.414], [0.838, 3.919, 22.842], [3.279, 3.921, 22.782], [4.483, 9.644, 17.861], [3.864, 3.827, 16.064], [8.48, 2.172, 20.83], [5.836, 8.128, 17.569], [9.267, 1.1, 16.48], [3.28, 7.422, 22.785], [9.896, 7.419, 21.314], [4.647, 3.922, 21.31], [0.153, 9.302, 17.716], [6.804, 4.56, 18.317], [7.373, 9.646, 17.646], [8.547, 5.545, 18.541], [0.508, 5.669, 21.027], [4.192, 1.656, 17.783], [9.816, 6.397, 16.858], [9.778, 7.286, 19.286], [0.508, 2.169, 21.029], [4.093, 0.214, 16.073], [4.49, 7.55, 19.184], [9.492, 0.453, 19.26], [0.84, 7.419, 22.839], [1.985, 9.168, 22.413], [9.896, 3.919, 21.315], [1.318, 3.8, 15.312], [8.53, 7.421, 22.788], [8.53, 0.42, 22.786], [0.299, 0.728, 14.151], [2.783, 9.008, 18.666], [4.648, 0.422, 21.311], [7.336, 0.564, 16.28], [5.759, 9.172, 21.023], [7.238, 1.956, 17.794], [8.48, 5.673, 20.829], [5.657, 1.539, 15.798], [7.422, 7.318, 18.408], [8.82, 4.788, 14.185], [5.967, 0.773, 12.343], [9.972, 4.96, 11.821], [4.079, 3.922, 18.927], [6.428, 5.633, 13.479], [2.409, 4.537, 10.974], [5.858, 9.518, 13.64], [4.849, 5.414, 15.205], [2.48, 1.509, 15.788], [3.986, 1.45, 12.341], [3.435, 5.93, 14.106], [9.561, 9.8, 13.522], [7.471, 8.189, 13.189], [1.929, 10.074, 13.048], [2.112, 7.138, 17.966], [3.624, 5.87, 18.564], [9.13, 3.919, 16.928]]}, "structure_after_r2SCAN": {"cell_angstrom": [10.5, 10.5, 28.0], "elements": "Si Si O O Si O Si O O O O O Si O O O Si O O O O Si O O Si O O O O O Si O O O O O O Si O O Si O O O Si O O O O O O Si O Si O O O Si O Si Si O Si Si Si Si Si O Si O Si O O O O Hf O Hf O O Hf O O Hf Hf Hf O Hf Hf O Hf O O O O O O O O Hf Hf O O O Hf Hf O Hf O O O O O Hf O O Hf Hf O O O Hf O O O O O Hf O O O Hf Hf O O O O Hf Hf Hf O O O O O O O Ag O O Sc Sc Sc O Sc O Sc O Ag O Sc O", "tags": "111011001010100101001111001110011000111011100111001000000111101000000110222122221111121121111222212122212212221121122211112111211122212211212121111111111111111111", "positions_angstrom": [[1.974, 6.448, 13.416], [7.212, 4.302, 13.991], [9.655, 7.657, 9.826], [8.092, 8.083, 7.626], [0.294, 3.056, 8.921], [7.055, 6.539, 10.937], [3.524, 4.917, 7.651], [3.116, 3.634, 6.707], [1.353, 9.303, 9.548], [4.098, 6.416, 5.159], [4.003, 10.424, 13.853], [0.769, 2.7, 5.73], [10.397, 9.047, 10.249], [2.774, 8.664, 6.129], [2.64, 6.227, 7.292], [8.26, 4.152, 10.926], [5.498, 5.743, 5.792], [10.239, 2.116, 10.123], [1.29, 6.825, 5.204], [4.812, 10.078, 5.723], [10.438, 9.123, 11.859], [2.644, 3.027, 15.033], [2.427, 7.792, 12.538], [3.766, 8.629, 10.32], [6.309, 0.128, 5.918], [5.06, 5.32, 7.298], [3.104, 2.768, 13.531], [0.874, 4.379, 9.609], [3.551, 4.261, 9.111], [6.863, 2.955, 7.361], [2.055, 2.389, 6.686], [5.162, 2.067, 9.096], [1.377, 5.327, 12.442], [10.346, 6.828, 7.545], [1.585, 2.335, 8.244], [8.13, 5.674, 8.639], [10.14, 9.076, 15.147], [8.984, 1.148, 10.288], [2.995, 0.532, 10.764], [6.619, 6.899, 5.735], [7.286, 1.374, 12.787], [7.657, 1.634, 9.558], [4.106, 3.212, 11.226], [3.594, 10.123, 8.158], [2.75, 7.057, 5.898], [0.907, 6.651, 14.628], [6.027, 4.476, 9.732], [5.102, 7.752, 12.38], [6.418, 1.572, 5.158], [9.166, 7.465, 5.304], [8.606, 1.031, 11.895], [3.431, 10.082, 6.552], [10.021, 4.987, 5.793], [7.791, 7.989, 6.018], [2.642, 0.963, 6.188], [6.151, 4.342, 5.184], [6.517, 0.387, 7.502], [4.819, 3.469, 9.815], [9.372, 10.199, 9.73], [2.906, 9.851, 9.65], [3.688, 7.536, 11.485], [9.66, 3.036, 7.713], [7.441, 5.17, 10.059], [9.029, 7.041, 8.465], [10.364, 6.546, 5.934], [6.956, 3.012, 5.728], [6.589, 1.735, 8.388], [8.534, 3.008, 5.331], [9.867, 3.431, 6.139], [7.068, 2.901, 13.196], [6.603, 6.976, 12.4], [7.341, 9.453, 5.465], [6.028, 7.395, 22.656], [8.421, 9.144, 20.648], [3.221, 0.394, 22.603], [10.098, 4.831, 15.449], [5.7, 2.145, 20.845], [9.838, 0.391, 21.134], [6.028, 0.395, 22.656], [3.171, 9.146, 20.646], [0.666, 7.788, 16.339], [0.733, 2.057, 17.627], [9.694, 3.989, 19.105], [9.212, 2.25, 18.173], [0.57, 0.428, 16.009], [7.172, 9.144, 22.233], [7.601, 0.337, 14.055], [5.593, 3.16, 17.234], [4.586, 7.395, 21.129], [5.727, 9.278, 15.548], [2.53, 2.138, 18.602], [6.42, 4.14, 15.397], [4.823, 6.471, 16.692], [5.7, 5.644, 20.844], [3.17, 2.146, 20.647], [0.779, 0.391, 22.659], [3.17, 5.648, 20.647], [3.613, 6.061, 10.953], [8.469, 3.896, 22.608], [8.87, 9.004, 18.606], [1.924, 5.642, 22.234], [6.028, 3.896, 22.658], [0.449, 9.143, 20.846], [2.186, 0.29, 18.973], [7.173, 5.644, 22.234], [1.924, 2.142, 22.234], [2.241, 9.462, 16.306], [7.173, 2.144, 22.234], [0.778, 3.893, 22.662], [3.219, 3.894, 22.602], [4.397, 9.61, 17.726], [3.802, 3.822, 15.941], [8.42, 2.146, 20.65], [5.768, 8.106, 17.416], [9.171, 1.07, 16.358], [3.22, 7.395, 22.605], [9.836, 7.392, 21.134], [4.587, 3.896, 21.13], [0.117, 9.274, 17.595], [6.748, 4.536, 18.167], [7.271, 9.635, 17.537], [8.489, 5.522, 18.362], [0.448, 5.642, 20.847], [4.167, 1.615, 17.678], [9.744, 6.386, 16.697], [9.718, 7.263, 19.113], [0.448, 2.143, 20.849], [4.017, 0.192, 15.956], [4.428, 7.516, 19.018], [9.416, 0.424, 19.096], [0.78, 7.392, 22.659], [1.925, 9.141, 22.233], [9.836, 3.892, 21.135], [1.258, 3.82, 15.232], [8.47, 7.395, 22.608], [8.47, 0.393, 22.606], [0.237, 0.773, 14.09], [2.697, 8.975, 18.51], [4.588, 0.396, 21.131], [7.25, 0.546, 16.169], [5.699, 9.145, 20.843], [7.157, 1.926, 17.67], [8.42, 5.646, 20.649], [5.579, 1.522, 15.656], [7.367, 7.286, 18.223], [8.732, 4.767, 14.049], [5.929, 0.729, 12.206], [9.949, 4.971, 11.734], [4.006, 3.9, 18.771], [6.347, 5.609, 13.364], [2.402, 4.524, 10.929], [5.796, 9.509, 13.531], [4.791, 5.388, 15.056], [2.432, 1.525, 15.707], [3.948, 1.449, 12.276], [3.359, 5.972, 14.026], [9.498, 9.844, 13.441], [7.409, 8.168, 13.122], [1.86, 10.111, 12.956], [2.062, 7.102, 17.778], [3.574, 5.846, 18.367], [9.054, 3.897, 16.762]]}, "run_times": ["melt and quench of 2 cells with the learned potential PET-MAD, 64 runs (162 atoms): 1,986 to 4,595 s each on 4 vCPUs (AMD EPYC, Intel Xeon).", "r²SCAN relaxation, 125 runs (162 atoms): 136 to 668 s each on 16 vCPUs (AMD EPYC, Intel Xeon).", "HSE06 single point, 4 runs (162 atoms): 524 to 683 s each on 16 vCPUs (AMD EPYC)."]}